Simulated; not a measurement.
{"title": "A matched pair for the selective deposition of HfO₂: HfCl₄, with no inhibitor, on Cu(111) and on Al₂O₃", "precursor": "HfCl₄ [hafnium tetrachloride]", "series": ["Selective deposition: each precursor, with no inhibitor, on two surfaces. The first is bare Cu(111), and the second is amorphous Al₂O₃ with 7.2 OH per nm²", "Selective deposition: HfCl₄ [hafnium tetrachloride], with no inhibitor, on two surfaces. The first is bare Cu(111), and the second is each member in turn"], "method": "Plane-wave PAW DFT, on periodic slabs. Learned potentials quenched any glass and proposed the poses and paths, and r²SCAN+rVV10 refined the lowest, so it gives the structures, bond lengths and charges. The other functionals' energies are single points on those structures, with hybrids only where the slab has a gap. A lower pose or path may exist, and only a few sorts of first reaction were searched.", "known_errors": "Such calculations failed our test of whether they predict a measured selectivity. A kinetic rule, which we fixed beforehand, turned their energies into a call of growth on one surface, on the other, or with no selectivity. It was right for 22 of 50 published cases (44%), where always saying “no selectivity” is right for 25. Of the 25 selective cases it got 6 and had 3 backwards, and it called 9 of the other 25 selective. Where all the functionals agreed it was right for 19 of 38. On 24 further cases it got 11, as does that same guess. This tests the slabs, the energies and that rule together, and says nothing of any one energy's accuracy. The simpler comparisons of rates that are given here weren't tested themselves, and neither they nor the methods' agreement should be read as a forecast of whether or where a film grows. Each surface is one small, ideal patch, which is taken to stay as it is. A rate is that of the most reactive site that was found, however scarce, so a face with few such sites can seem as reactive as one with many. Steps, grain boundaries, dirt, later reactions, the precursor's decomposition in the gas and the growth of nuclei are left out, so a ratio of first steps' rates isn't a film's selectivity. This method's transition states missed our check against measurements: r²SCAN+rVV10 put 18 of 19, mostly of small molecules on silicon and metals, lower against the gas than experiments do, and was off by 0.38 eV on average (76% of their mean size, or 3.7 decades in a rate at 250 °C), and rev-vdW-DF2 by 0.30 eV (59%). A second check judged r²SCAN+rVV10's mean errors by pass marks that we fixed beforehand. Its measurements are mostly of small molecules, and its desorptions mostly of weakly bound ones, near 200 K. The 55 free-energy barriers to desorption from metals were 22% off, mostly too high, which passes, but is no better than guessing one value for all (rev-vdW-DF2 was 30% off, mostly too low, and misses). Without Au and Ag r²SCAN+rVV10's error is 32%, which would miss. The 31 on bare oxides and graphite were 18% off, which passes (rev-vdW-DF2 was 29% off, and misses). The 20 prefactors of desorption were 1.5 decades off, mostly too high, which only just passes, but is no better than guessing one value for all. The 16 free-energy barriers to a first reaction on metals were 26% off, mostly too low, which misses (rev-vdW-DF2 was 26% off, mostly too low, and misses). The 14 free-energy barriers to a layer's decomposition on metals were 51% off, mostly too high, which misses, and is no better than guessing one value for all (rev-vdW-DF2 was 50% off, and misses). The worst was four times too high, in a perfect layer that left its fragments no free site, and 3 more layers gave no value. The 10 chances that a precursor reacts at a collision were 4.2 decades off, too high in 8, which misses, and is no better than guessing one value for all (rev-vdW-DF2 was 4.0 decades off, too high in 8, and misses). About half of those references are our estimates from the dose that saturates a face, whereas the calculation is for its best site. The 12 chances that H₂ or CH₄ reacts at a collision with a metal were 1.6 decades off, too high in 12, which passes (rev-vdW-DF2 was 1.0 decades off, too high in 10, and passes). The 43 full layers' densities were 27% off, which misses. On metals the outcome was right for 42 of 43 molecules that react on heating, and 18 of 27 that leave whole, which misses. Another 5 of its slowest cases hadn't ended. No rate was checked for a precursor of Mo, Ru or Hf, on a native oxide, or for any precursor on a layer. The Al₂O₃ slab isn't in its lowest form. The values here count from the slab as it was prepared, unless they say otherwise.", "definitions": "Energies are electronic ones, in eV, with no zero-point term. A binding energy, a top and a reaction energy count from the surface and the molecule apart, and are negative where they lie lower. A reaction's top is its highest saddle, or what stands in for one, and its products may lie higher still. Its barrier is that top above the whole molecule's bound state, as it's given. No barrier was searched between that state and the gas or a path's start, so the desorption barrier is taken as the binding's size. A reaction's values are those of the site where its path was followed, and its product may lie lower at another. A table of the fastest reaction's rates takes each method's own fastest at each temperature. A star marks what is bound to the surface, and ·H a molecule or ligand that has taken up a hydrogen.", "rates": {"about": "Rates are by transition-state theory, from each named method's energies on r²SCAN+rVV10's structures, with a value for each temperature. The spread is the range of the methods' logarithms. rev-vdW-DF2 and optB88-vdW are close kin, so their agreement shows little. Gases are ideal, with their translation, rigid rotation, symmetry number and spin. Calculated vibrations are r²SCAN+rVV10's harmonic ones, of the whole molecule and of the surface's light atoms that it engages. A small imaginary one counts as real, and any under 50 cm⁻¹ is raised to that. Every site is taken to cover 0.2 nm², to match the calculated one, to ignore its neighbours and to trap each molecule that strikes it while it's empty. Desorption follows from that by detailed balance. “At once” marks a constant over kT/h, about 10¹³ s⁻¹, where this theory fails and no spread is given. A reaction's rate is how fast an unreacted site is converted for good, if that were its only reaction. A product can fall back until its by-product leaves, or until a further step uses it up, which is assumed to take a second. Only the time that a site spends unreacted is counted, so a rate can exceed that step's. The rate includes the wait for a molecule, so it can't exceed the collisions, and methods that all reach that limit may still differ on the barrier. Tunnelling, other conformers and a weakly bound molecule's free gliding are left out, so the spread isn't the whole error. These are single steps on an ideal face, and not rates of growth.", "celsius": [150, 250, 350], "pressures_Pa": {"precursor": 10}}, "surfaces": {"Cu(111)": {"is": "bare Cu(111)", "work_function_eV": {"r²SCAN+rVV10": 4.93}}, "Al₂O₃": {"is": "amorphous Al₂O₃ with 7.2 OH per nm²", "note": "This is one patch of 1.1 nm² of one glass, whose sites differ from each other and from other patches'.", "slab's_band_edges_from_the_vacuum_eV": {"r²SCAN+rVV10": {"highest_filled": -6.72, "lowest_empty": -2.14}, "HSE06-D3(BJ)": {"highest_filled": -7.6, "lowest_empty": -1.92}}}}, "precursor_on_the_clean_surfaces": {"Cu(111)": {"cell": "0.88 nm², 64 atoms before the gas, 4×4 k-points and 510 eV", "whole_molecule": {"held_by": "4 bonds between its Hf and the face's Cu and 3 bonds between its Cl and the face's Cu", "shortest_distances_Å": {"its Hf to the face's Cu": 2.51, "its Cl to the face's Cu": 2.43}, "its_most_stretched_bond": "Hf–Cl, by 8%", "bader_charge_of_the_bound_molecule_e": -0.3, "binding_energy_eV": {"r²SCAN+rVV10": -1.24, "rev-vdW-DF2": -0.72, "optB88-vdW": -0.78, "spread": "0.52 eV (42%)"}, "vibrations": "calculated", "desorption": {"log10_prefactor_per_second_at_250_C": 16.5, "log10_rate_constant_per_second": {"r²SCAN+rVV10": [3.0, 5.6, 7.4], "rev-vdW-DF2": [9.2, 10.6, 11.6], "optB88-vdW": [8.5, 10.1, 11.1], "spread": [6.2, 5.0, 4.2]}}}, "fastest_reaction_by_r²SCAN+rVV10_at_250_C": {"equation": "HfCl₄ → HfCl₃* + Cl*", "doubts": ["Some of these results are doubtful; see the notes after them."], "sort": "scission of its Hf–Cl bond", "lengths_at_its_top_Å": {"Hf–Cl, parting": 2.95}, "bader_charge_of_the_gas's_atoms_at_its_end_e": -0.21, "barrier_eV": {"r²SCAN+rVV10": 0.13, "rev-vdW-DF2": 0.08, "optB88-vdW": 0.08, "spread": "0.05 eV (38%)"}, "top_eV": {"r²SCAN+rVV10": -1.11, "rev-vdW-DF2": -0.64, "optB88-vdW": -0.7, "spread": "0.47 eV (42%)"}, "reaction_energy_eV": {"r²SCAN+rVV10": -1.19, "rev-vdW-DF2": -0.71, "optB88-vdW": -0.77, "spread": "0.48 eV (40%)"}, "vibrations": "calculated", "log10_prefactor_per_second_at_250_C": 12.8, "notes_on_the_results": {"doubts": ["By r²SCAN+rVV10 at 250 °C its product mostly falls back, so its rate rests on the assumed further step, and would be higher if that is quicker, as when its parts move apart on the metal or one of them desorbs."]}}, "log10_rate_of_the_fastest_reaction_per_site_per_second": {"r²SCAN+rVV10": [0.0, -1.4, -3.1], "rev-vdW-DF2": [-4.6, -6.1, -7.0], "optB88-vdW": [-3.9, -5.5, -6.5], "spread": [4.6, 4.7, 3.9]}}, "Al₂O₃": {"cell": "1.11 nm², 111 atoms before the gas, 1×1 k-points and 540 eV", "doubts": ["Some of these results are doubtful; see the notes after them."], "whole_molecule": {"held_by": "3 bonds between its Hf and the face's O, 1 bond between its Cl and the face's Al and 2 hydrogen bonds between its Cl and the face's H", "shortest_distances_Å": {"its Hf to the face's O": 2.19, "its Cl to the face's Al": 2.37, "its Cl to the face's H": 2.22}, "its_most_stretched_bond": "Hf–Cl, by 13%", "bader_charge_of_the_bound_molecule_e": -0.18, "binding_energy_eV": {"r²SCAN+rVV10": -2.61, "rev-vdW-DF2": -2.15, "optB88-vdW": -2.37, "HSE06-D3(BJ)": -2.77, "ωB97M-V": -2.84, "spread": "0.69 eV (26%)"}, "vibrations": "calculated", "desorption": {"log10_prefactor_per_second_at_250_C": 18.3, "log10_rate_constant_per_second": {"r²SCAN+rVV10": [-11.1, -5.4, -1.6], "rev-vdW-DF2": [-5.6, -1.0, 2.0], "optB88-vdW": [-8.2, -3.1, 0.3], "HSE06-D3(BJ)": [-12.9, -6.9, -2.9], "ωB97M-V": [-13.8, -7.7, -3.5], "spread": [8.2, 6.7, 5.5]}}}, "fastest_reaction_by_r²SCAN+rVV10_at_250_C": {"equation": "O–H* + HfCl₄ → O–HfCl₃* + HCl", "doubts": ["Some of these results are doubtful; see the notes after them."], "sort": "exchange of its Cl with the face's O–H", "lengths_at_its_top_Å": {"O–H, parting": 3.24, "H–Cl, forming": 1.29, "Hf–O, forming": 2.02}, "barrier_eV": {"r²SCAN+rVV10": 0.92, "rev-vdW-DF2": 0.83, "optB88-vdW": 0.85, "HSE06-D3(BJ)": 0.89, "ωB97M-V": 0.92, "spread": "0.09 eV (10%)"}, "top_eV": {"r²SCAN+rVV10": -1.69, "rev-vdW-DF2": -1.32, "optB88-vdW": -1.52, "HSE06-D3(BJ)": -1.88, "ωB97M-V": -1.92, "spread": "0.60 eV (36%)"}, "reaction_energy_with_the_by_product_in_the_gas_eV": {"r²SCAN+rVV10": -1.43, "rev-vdW-DF2": -1.12, "optB88-vdW": -1.25, "HSE06-D3(BJ)": -1.62, "ωB97M-V": -1.66, "spread": "0.54 eV (38%)"}, "desorption_barrier_of_the_by_product_eV": {"r²SCAN+rVV10": 0.29, "rev-vdW-DF2": 0.22, "optB88-vdW": 0.28, "HSE06-D3(BJ)": 0.29, "ωB97M-V": 0.26, "spread": "0.07 eV (24%)"}, "vibrations": "calculated", "log10_prefactor_per_second_at_250_C": 14.3, "notes_on_the_results": {"doubts": ["Its saddle is very loose, or another motion's."]}}, "log10_rate_of_the_fastest_reaction_per_site_per_second": {"r²SCAN+rVV10": [3.6, 4.1, 4.1], "rev-vdW-DF2": [4.1, 4.1, 4.1], "optB88-vdW": [4.0, 4.1, 4.1], "HSE06-D3(BJ)": [3.9, 4.1, 4.1], "ωB97M-V": [3.6, 4.1, 4.1], "spread": [0.5, 0.0, 0.0]}, "other_reactions": [{"equation": "HfCl₄ → HfCl₃* + Cl*", "doubts": ["Some of these results are doubtful; see the notes after them."], "r²SCAN+rVV10": {"top_eV": -2.42, "reaction_energy_eV": -2.44}, "notes_on_the_results": {"doubts": ["At 250 °C its product mostly falls back.", "Its product is only a shoulder just past the saddle, and no settled form of it was found."]}}], "notes_on_the_results": {"doubts": ["One of the face's protons moved to, or well towards, another atom under the bound molecule. The binding includes that, and no barrier to it was searched for."]}}}, "comparison": {"about": "These are calculated steps on ideal slabs, and no forecast of whether or where a film grows, even where the methods agree. A rule that we built on such steps called 22 of 50 published cases of selective deposition rightly (44%), where always saying “no selectivity” gets 25. What follows comes from the same states as the rates above. The precursor's uptake is how often an empty site gains it for at least a second. Where the bound molecule stays that long, every collision is assumed to count, less any that a calculated saddle before that state turns back. Otherwise it's the collisions times the chance of its likeliest reaction that leaves its central atom there. It has a range where a product can fall back or carry that atom off, or where the whole molecule, if it ignored its neighbours, would fill most sites but leaves within a second, as the further step that uses that state up takes a second or no time. Where r²SCAN+rVV10 has a by-product leave within that second, its calculated exit is the further step, and gives no range.", "log10_of_the_precursor's_uptake_on_Cu(111)_over_that_on_Al₂O₃": {"r²SCAN+rVV10": ["-3.0 to 0.0", "-5.5 to 0.0", "-7.2 to 0.0"], "rev-vdW-DF2": ["-8.8 to 0.0", "-10.2 to 0.0", "-11.1 to -0.1"], "optB88-vdW": ["-8.1 to 0.0", "-9.6 to 0.0", "-10.6 to 0.0"], "spread": [5.8, 4.7, 3.9]}, "at_250_C": "By r²SCAN+rVV10, on Cu(111) the precursor is taken up by reacting (HfCl₄ → HfCl₃* + Cl*), at about 10^-1 s⁻¹, or at about 10^4 s⁻¹ if that product, which can fall back, is used up at once. On Al₂O₃ the precursor binds by 2.6 eV and stays, and is assumed to be taken up at every collision, which is an upper limit, as any barrier on its way in is left out. Its calculated uptake is left undecided between the two by all 3 methods."}, "run_times": {"about": "Measured hours of all the calculations that this pair draws on, most of which other records share. A card is a GPU.", "programs": ["dft", "dft", "PET-MAD-S 1.6.0", "simple-dftd3 1.7"], "r²SCAN+rVV10": {"core_hours": 122.62}, "rev-vdW-DF2": {"core_hours": 10.55}, "optB88-vdW": {"core_hours": 10.55}, "HSE06-D3(BJ)": {"core_hours": 0.1, "card_hours": 0.04}, "ωB97M-V": {"core_hours": 0.2, "card_hours": 0.09}, "searches, and other runs": {"core_hours": 94.81, "card_hours": 0.05}}}